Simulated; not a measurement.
{"formula": "CsEr2Ag3Te5", "space_group": "Cmcm", "property": "band gap under pressure", "method": {"name": "r²SCAN+rVV10, from cells of slightly less and more volume with the shape and atoms relaxed, at 0 K", "program": "our DFT code", "known_error": "In our tests of r²SCAN on nine mostly stiff crystals without moments, the gap's dE/d ln V was on average 1.0 eV from the measured one and its dE/dP 7 meV per GPa, though a soft crystal's error per GPa can be many times that; none of those tests used our PAW files with 4f in the core."}, "notes": ["With 4f held in the core, the band edges are those of the other electrons, and the real crystal may have a 4f level between them.", "The slopes leave out spin–orbit coupling, which can change them.", "The remaining notes are on the crystal's structure and ground state.", "Er is calculated as trivalent, with its 4f electrons held in the core, so their moment and levels are left out. Its PAW file is pslibrary's, regenerated with an added f projector that was set by agreement with VASP.", "r²SCAN+rVV10 puts Cu's and Ag's filled d levels too high, so such a compound's gap is typically 0.6 to 1.1 eV too narrow, and can close.", "With spin–orbit coupling a gap in r²SCAN+rVV10 is usually too narrow, so it needn't be nearer the real one than the gap without.", "The ground state's values with spin–orbit coupling are our DFT code's without it, plus the changes that VASP finds in r²SCAN, since our DFT code can't add it with our PAW files that hold 4f electrons in the core."], "caution": "The crystal's structure or ground state is in some doubt; see the notes after the results.", "values": {"gap_slope_with_pressure_meV_per_GPa": -75.5, "gap_slope_with_log_volume_eV": 2.97, "least_direct_gap_slope_with_log_volume_eV": 2.38, "hydrostatic_bulk_modulus_GPa": 39.4}, "structure": {"cell": {"a": 4.497, "b": 16.239, "c": 18.397}, "sites": [["Cs", "4c", 0, 0.0558, 0.25], ["Ag", "4c", 0, 0.3403, 0.25], ["Ag", "8f", 0, 0.4194, 0.5355], ["Er", "8f", 0, 0.1935, 0.5947], ["Te", "4c", 0, 0.7425, 0.25], ["Te", "8f", 0, 0.1774, 0.0706], ["Te", "8f", 0, 0.4334, 0.1187]], "relaxed_in": "r²SCAN+rVV10", "starting_structure": "a measured one from the Crystallography Open Database"}, "ground_state": {"method": "r²SCAN+rVV10", "program": "our DFT code", "energy_above_hull_meV_per_atom": 0, "band_gap_eV": 1.31, "band_gap_with_spin_orbit_eV": 1.12, "magnetic_order_without_4f_moments": "none"}, "notes_on_the_results": {"notes": ["With 2% less and more volume (steps of 0.02 in ln V), and the shape and atoms relaxed, the pressure changes by +0.82 and −0.75 GPa, which is a bulk modulus of 39.4 GPa. Each 1% of volume changes a by 0.27%, b by 0.36% and c by 0.37%.", "The r²SCAN+rVV10 gap changes by −61 meV when squeezed and by +58 meV when stretched, so dE/d ln V is 2.97 eV and dE/dP is −75.5 meV per GPa.", "The least direct gap changes by −49 meV when squeezed and by +46 meV when stretched, so its dE/d ln V is 2.38 eV and its dE/dP is −60.3 meV per GPa.", "The remaining notes are on the crystal's structure and ground state.", "The ground state's band edges weren't searched for again with spin–orbit coupling, so its gap with that may be too wide."]}, "run_times": {"this_property": ["Our DFT code, r²SCAN+rVV10 relaxation in a fixed cell, 6 runs (22 atoms, 54 k-points): from 41 s (3 steps) to 96 s (5 steps) on 16 vCPUs (Intel Xeon), summing to 6.9 min.", "Our DFT code, r²SCAN+rVV10 single point with band energies, 3 runs (22 atoms, 20 k-points, bands at 37 k-points): 22 to 53 s each on 16 vCPUs (Intel Xeon), summing to 1.8 min.", "Together these used 2.3 vCPU-hours."]}}